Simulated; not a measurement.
{"material": "amorphous SiO₂/largely crystalline HfO₂ with an oxide layer of 75% Lu and 25% Sr", "family": "dipole layers between amorphous silica and largely crystalline hafnia", "design": {"dopant": "Lu", "codopant": "Sr", "share": 25}, "added_cations_1e14_per_cm2": {"Lu": 5.44, "Sr": 1.81}, "method": "Learned potentials made this structure. NEP89 quenched the two films, and PET-MAD relaxed them, and then, with every mass set to 25 u, melted the middle of the stack at 5000 K, held it at 3200 K for 4.5 ps, cooled it to 1400 K in 9 ps and then to 100 K, and relaxed it. r²SCAN at 500 eV (PAW, Γ point, dipole correction) then relaxed it for up to 12 steps, towards 0.12 eV/Å. Atoms tagged 0 stayed where the potentials put them, and those tagged 2 moved as one body. The undoped stacks' and crystalline oxides' values were calculated beforehand in the DFT code, with the same PAW files. A threshold shift is the vacuum step of a blank, which is the same stack with a layer of HfO₂, less this stack's.", "check_against_measurements": "This method missed its check: for six elements, differences between mean shifts were 0.32 V off, where 0.25 was allowed and predicting no change gives 0.44. That supports a large change's direction, and not its size. The other quantities are unchecked. No measured shift was compared for Lu. Measured with Sr alone, in other stacks: the most negative of five caps of unknown dose (Kirsch et al., Applied Physics Letters, 2008), whose shifts were 0.25 to 0.6 V in size (Sivasubramani et al., VLSI Symposium 2007).", "limits": "There is no silicon channel, gate metal or fixed charge, and the layer was put at the interface by hand. The potentials have no explicit long-range electrostatics. PET-MAD's energies favour large dipoles more than r²SCAN's do, so it probably exaggerates differences between layers. The slab's free faces can set its gap. The melt's height is fixed by an assumed volume for each oxide, which the added thickness mostly repeats.", "note": "This is one small glass. Its step scatters from glass to glass by 0.6 to 1.2 V, depending on the layer, so only the mean of many is a prediction. A state's shares are as the DFT code divides it among the atoms, and another division would give other shares.", "zero_of_the_shifts": "The blank only adds HfO₂ to HfO₂, which should shift nothing, yet its vacuum step lies 0.26 ± 0.05 V from that of the stack with no layer, for an unknown cause. So the zero of these shifts is unsure by about that much, and those from the blank were mostly more negative than the measured ones.", "threshold_shift_of_all_cells_V": {"mean": -0.418, "standard_error": 0.079, "cells": 126, "mean_from_the_stack_with_no_layer": -0.154}, "r2SCAN": {"vacuum_step_hafnia_less_silica_eV": -1.446, "slab_gap_eV": 3.96, "highest_filled_state_shares": {"O": 0.92, "Si": 0.04, "Hf": 0.0, "Lu": 0.04, "Sr": 0.0}, "lowest_empty_state_shares": {"O": 0.5, "Si": 0.01, "Hf": 0.43, "Lu": 0.04, "Sr": 0.02}, "threshold_shift_V": -0.234, "largest_force_left_eV_per_angstrom": 0.109, "dopants": {"Lu": {"effective_coordination_number": 5.2, "oxygen_bond_angstrom": 2.214, "share_of_its_oxygens_on_Si": 0.48, "share_of_its_oxygens_on_Hf": 0.65}, "Sr": {"effective_coordination_number": 5.5, "oxygen_bond_angstrom": 2.574, "share_of_its_oxygens_on_Si": 0.75, "share_of_its_oxygens_on_Hf": 0.33}}, "Si_O_Si_bridges": 41, "oxygens_on_one_Si": 14, "O_O_bonds": 0}, "structure_from_the_learned_potentials": {"cell_angstrom": [10.5, 10.5, 29.0], "elements": "O O Si O O Si O Si Si O O O Si O O O O O O O O O O Si O O O O O Si Si O Si Si O O O O Si O O O O Si Si O Si Si Si O O Si Si O Si O O O Si O O O Si O Si O O Si O O O Si O O Hf O O O Hf O Hf O O O O O O Hf O O Hf O O O O O Hf O Hf O Hf O Hf O Hf Hf O Hf Hf Hf O Hf O O Hf O O Hf O Hf O Hf O O O O O O O O Hf Hf O Hf O O O O Hf O Hf O O O O O Lu O O O Lu O Lu O Lu O Sr Lu Sr Lu O O O", "tags": "1011100100000111101111000110011001011110001000101000001011010010000110101212212112111221121111211222112222122221212121221122122111121112222112121111111111111111111", "positions_angstrom": [[6.971, 0.191, 13.453], [4.267, 9.809, 8.843], [3.858, 0.807, 11.686], [9.458, 1.368, 11.885], [3.71, 2.46, 11.39], [1.011, 0.326, 6.796], [6.202, 9.382, 6.923], [6.792, 0.174, 11.82], [4.406, 6.244, 7.265], [1.91, 1.123, 5.694], [3.037, 5.492, 7.655], [6.726, 3.792, 5.235], [10.164, 8.204, 6.683], [1.007, 6.349, 10.193], [1.137, 1.851, 13.715], [5.245, 0.068, 11.385], [8.573, 3.799, 11.515], [7.624, 4.59, 7.653], [2.156, 8.466, 9.859], [0.71, 10.119, 12.424], [3.564, 0.655, 13.278], [2.774, 0.24, 10.657], [8.337, 10.475, 7.913], [10.288, 6.881, 9.225], [7.386, 8.302, 8.962], [2.12, 3.893, 9.47], [7.657, 9.454, 11.222], [5.408, 3.419, 7.517], [9.9, 5.67, 8.219], [2.176, 7.273, 10.922], [0.382, 8.655, 13.055], [10.489, 1.35, 7.501], [3.357, 1.663, 6.221], [2.252, 3.255, 10.944], [8.288, 2.269, 6.582], [4.858, 2.98, 17.888], [2.114, 4.204, 12.241], [9.498, 9.789, 18.663], [7.658, 7.975, 10.498], [9.252, 4.658, 5.731], [2.946, 2.609, 7.502], [0.332, 9.541, 6.07], [4.786, 8.147, 12.916], [2.288, 4.052, 7.83], [7.985, 3.82, 6.263], [8.599, 2.178, 9.217], [8.58, 2.322, 10.867], [4.647, 9.438, 7.302], [2.738, 9.85, 9.332], [0.233, 6.815, 6.048], [1.908, 10.267, 8.02], [6.268, 4.406, 8.506], [8.918, 1.454, 7.82], [4.84, 5.424, 5.899], [4.217, 1.831, 16.91], [10.433, 8.205, 8.297], [1.126, 2.085, 11.058], [6.247, 3.9, 9.985], [7.622, 9.087, 7.577], [9.093, 7.135, 10.366], [4.16, 0.255, 6.449], [5.475, 5.844, 8.473], [0.526, 1.248, 12.342], [4.175, 7.852, 7.055], [10.364, 5.351, 6.686], [8.543, 8.26, 6.524], [1.026, 4.237, 6.829], [5.039, 6.871, 11.998], [6.47, 7.091, 11.138], [4.233, 2.712, 5.305], [7.118, 1.669, 11.27], [5.255, 3.833, 5.92], [7.665, 3.561, 15.111], [6.627, 0.833, 23.705], [6.419, 2.605, 19.56], [6.63, 4.333, 23.714], [1.376, 0.831, 23.705], [4.94, 8.408, 17.466], [2.671, 9.574, 23.336], [10.175, 5.789, 14.789], [6.832, 1.852, 14.849], [9.397, 2.581, 21.946], [2.254, 3.555, 18.777], [7.434, 2.579, 17.728], [1.07, 8.567, 17.441], [9.068, 7.833, 23.757], [6.675, 6.08, 21.753], [3.262, 4.5, 17.5], [5.38, 4.292, 20.147], [6.672, 9.583, 21.748], [8.676, 0.984, 17.76], [3.115, 8.828, 15.637], [10.426, 7.738, 20.135], [6.601, 6.093, 17.332], [6.676, 2.59, 21.751], [6.898, 9.828, 18.26], [6.91, 8.076, 17.084], [1.424, 6.077, 21.753], [2.674, 2.577, 23.339], [6.628, 7.834, 23.706], [3.033, 7.765, 17.331], [5.301, 1.033, 20.089], [7.923, 9.58, 23.331], [4.144, 9.576, 21.946], [0.01, 0.831, 22.231], [7.924, 2.579, 23.335], [3.668, 6.713, 11.044], [7.924, 6.08, 23.338], [2.672, 6.075, 23.34], [0.009, 7.83, 22.232], [3.817, 7.827, 23.763], [0.081, 7.006, 16.154], [3.822, 4.325, 23.765], [7.824, 7.482, 19.301], [5.258, 7.827, 22.235], [6.518, 8.643, 15.233], [4.146, 6.078, 21.952], [7.933, 9.514, 19.929], [1.375, 7.827, 23.708], [0.012, 4.33, 22.236], [9.763, 5.788, 17.662], [0.91, 9.304, 19.413], [9.068, 0.828, 23.756], [9.395, 9.581, 21.94], [7.727, 4.773, 19.285], [3.816, 0.822, 23.758], [1.426, 2.587, 21.752], [8.0, 1.101, 19.787], [10.339, 2.045, 17.812], [0.6, 0.728, 20.12], [5.987, 6.094, 19.413], [5.263, 4.33, 22.239], [3.374, 0.679, 17.636], [0.742, 2.641, 19.517], [3.278, 2.893, 15.955], [4.148, 2.58, 21.952], [1.422, 9.578, 21.749], [9.071, 4.328, 23.759], [5.257, 0.828, 22.233], [10.339, 4.308, 20.122], [9.31, 6.001, 19.568], [1.379, 4.33, 23.713], [8.804, 8.012, 16.289], [9.396, 6.08, 21.949], [0.403, 8.768, 14.699], [2.114, 6.011, 16.667], [4.692, 9.461, 14.451], [4.141, 6.018, 18.364], [5.247, 5.458, 12.716], [5.414, 7.91, 20.154], [8.428, 9.204, 14.522], [5.289, 1.1, 15.906], [6.368, 3.886, 12.017], [8.391, 0.578, 15.769], [4.653, 9.746, 19.128], [1.474, 7.612, 12.376], [1.476, 0.164, 15.836], [3.223, 2.856, 13.709], [10.223, 5.422, 12.482], [8.036, 4.539, 16.939], [5.479, 2.654, 13.572], [9.37, 8.137, 12.865], [2.816, 8.735, 19.182]]}, "structure_after_r2SCAN": {"cell_angstrom": [10.5, 10.5, 29.0], "elements": "O O Si O O Si O Si Si O O O Si O O O O O O O O O O Si O O O O O Si Si O Si Si O O O O Si O O O O Si Si O Si Si Si O O Si Si O Si O O O Si O O O Si O Si O O Si O O O Si O O Hf O O O Hf O Hf O O O O O O Hf O O Hf O O O O O Hf O Hf O Hf O Hf O Hf Hf O Hf Hf Hf O Hf O O Hf O O Hf O Hf O Hf O O O O O O O O Hf Hf O Hf O O O O Hf O Hf O O O O O Lu O O O Lu O Lu O Lu O Sr Lu Sr Lu O O O", "tags": "1011100100000111101111000110011001011110001000101000001011010010000110101212212112111221121111211222112222122221212121221122122111121112222112121111111111111111111", "positions_angstrom": [[6.847, 0.298, 13.358], [4.267, 9.809, 8.843], [3.818, 0.796, 11.584], [9.398, 1.353, 11.852], [3.61, 2.425, 11.251], [1.011, 0.326, 6.796], [6.202, 9.382, 6.923], [6.734, 0.249, 11.728], [4.406, 6.244, 7.265], [1.91, 1.123, 5.694], [3.037, 5.492, 7.655], [6.726, 3.792, 5.235], [10.164, 8.204, 6.683], [1.002, 6.324, 10.176], [1.123, 1.845, 13.537], [5.222, 0.132, 11.212], [8.673, 3.838, 11.429], [7.624, 4.59, 7.653], [2.244, 8.355, 9.726], [0.672, 10.114, 12.215], [3.574, 0.671, 13.179], [2.697, 0.155, 10.644], [8.337, 10.475, 7.913], [10.288, 6.881, 9.225], [7.386, 8.302, 8.962], [2.057, 3.93, 9.43], [7.626, 9.464, 11.26], [5.408, 3.419, 7.517], [9.9, 5.67, 8.219], [2.254, 7.192, 10.818], [0.464, 8.635, 12.83], [10.489, 1.35, 7.501], [3.357, 1.663, 6.221], [2.173, 3.238, 10.858], [8.288, 2.269, 6.582], [4.931, 3.066, 17.47], [2.048, 4.202, 12.142], [9.6, 9.949, 18.19], [7.664, 7.976, 10.496], [9.252, 4.658, 5.731], [2.946, 2.609, 7.502], [0.332, 9.541, 6.07], [4.704, 8.251, 12.713], [2.288, 4.052, 7.83], [7.985, 3.82, 6.263], [8.599, 2.178, 9.217], [8.57, 2.36, 10.834], [4.647, 9.438, 7.302], [2.735, 9.8, 9.301], [0.233, 6.815, 6.048], [1.908, 10.267, 8.02], [6.268, 4.406, 8.506], [8.918, 1.454, 7.82], [4.84, 5.424, 5.899], [4.196, 1.876, 16.622], [10.433, 8.205, 8.297], [1.032, 2.083, 10.897], [6.301, 3.983, 10.024], [7.622, 9.087, 7.577], [9.076, 7.115, 10.325], [4.16, 0.255, 6.449], [5.475, 5.844, 8.473], [0.483, 1.24, 12.191], [4.175, 7.852, 7.055], [10.364, 5.351, 6.686], [8.543, 8.26, 6.524], [1.026, 4.237, 6.829], [5.033, 6.894, 11.954], [6.51, 7.063, 11.157], [4.233, 2.712, 5.305], [7.098, 1.747, 11.229], [5.255, 3.833, 5.92], [7.698, 3.725, 14.34], [6.702, 0.943, 23.204], [6.514, 2.761, 18.996], [6.705, 4.442, 23.214], [1.45, 0.941, 23.205], [4.984, 8.606, 16.888], [2.746, 9.683, 22.836], [9.794, 5.715, 14.766], [6.89, 1.982, 14.743], [9.472, 2.691, 21.445], [2.398, 3.774, 18.452], [7.48, 2.667, 16.898], [1.105, 8.58, 17.088], [9.143, 7.943, 23.257], [6.75, 6.189, 21.253], [3.309, 4.611, 17.05], [5.424, 4.396, 19.658], [6.746, 9.693, 21.247], [8.855, 1.17, 17.294], [3.04, 8.884, 15.261], [10.441, 7.872, 19.661], [6.763, 6.169, 16.85], [6.751, 2.699, 21.251], [6.958, 9.898, 17.834], [6.979, 8.142, 16.654], [1.498, 6.187, 21.253], [2.748, 2.687, 22.838], [6.702, 7.944, 23.206], [3.091, 7.836, 16.921], [5.411, 1.168, 19.588], [7.998, 9.689, 22.831], [4.218, 9.685, 21.445], [0.084, 0.941, 21.731], [7.999, 2.689, 22.835], [3.727, 6.595, 10.945], [7.999, 6.19, 22.838], [2.747, 6.184, 22.84], [0.084, 7.94, 21.732], [3.892, 7.937, 23.263], [0.101, 7.141, 15.853], [3.896, 4.435, 23.265], [7.871, 7.584, 18.872], [5.332, 7.937, 21.735], [6.651, 8.547, 14.766], [4.221, 6.187, 21.452], [8.058, 9.608, 19.42], [1.45, 7.936, 23.208], [0.087, 4.44, 21.735], [9.87, 5.953, 17.338], [1.011, 9.407, 18.989], [9.143, 0.937, 23.256], [9.47, 9.691, 21.439], [7.778, 4.777, 18.811], [3.891, 0.932, 23.258], [1.501, 2.697, 21.252], [8.077, 1.317, 19.195], [10.485, 2.256, 17.33], [0.664, 0.855, 19.63], [6.06, 6.16, 18.921], [5.338, 4.439, 21.739], [3.312, 0.782, 17.39], [0.886, 2.776, 19.076], [3.215, 2.897, 15.692], [4.223, 2.689, 21.451], [1.497, 9.688, 21.249], [9.146, 4.438, 23.259], [5.332, 0.937, 21.733], [10.404, 4.393, 19.644], [9.299, 6.063, 19.174], [1.454, 4.44, 23.213], [8.89, 8.221, 15.972], [9.471, 6.19, 21.449], [0.467, 8.781, 14.45], [2.126, 6.083, 16.232], [4.778, 9.528, 14.331], [4.272, 6.136, 17.8], [5.232, 5.542, 12.791], [5.45, 7.968, 19.642], [8.47, 9.319, 14.12], [5.268, 1.081, 15.686], [6.506, 4.023, 12.137], [8.546, 0.69, 15.338], [4.744, 9.849, 18.68], [1.615, 7.618, 12.272], [1.515, 0.258, 15.455], [3.259, 2.904, 13.512], [10.195, 5.416, 12.407], [8.296, 4.762, 16.154], [5.419, 2.725, 13.491], [9.483, 8.036, 12.653], [2.905, 8.806, 18.755]]}, "run_times": ["melt and quench of 2 cells with the learned potential PET-MAD, 64 runs (163 atoms): 2,035 to 5,457 s each on 4 vCPUs (AMD EPYC, Intel Xeon).", "r²SCAN relaxation, 127 runs (163 atoms): 138 to 1,285 s each on 16 vCPUs (AMD EPYC, Intel Xeon).", "HSE06 single point, 4 runs (163 atoms): 678 to 1,212 s each on 16 vCPUs (Intel Xeon)."]}